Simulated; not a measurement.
{"formula": "Rb(NH3)2Te", "space_group": "C2/c", "property": "one free layer's structure and bands, and the energy to peel it off the crystal", "method": {"name": "r²SCAN+rVV10", "program": "dft", "known_error": "In our tests its exfoliation energies lay within the wide scatter of measurements for three crystals and 35% under the one measurement for a fourth, and of gapless layers only graphene has been compared, whose work function it put 0.3 eV too low."}, "notes": ["Energies are for each Å² that the layer has in the crystal.", "The layers touch through hydrogen atoms and may be held by hydrogen bonds, which hold none of the crystals in our tests.", "The layer's values leave out spin–orbit coupling.", "The shortest contact between the crystal's layers is H–H.", "The layer was relaxed with about 14 Å of vacuum between its images, keeping its symmetry, and wasn't tested for distortions or unstable vibrations.", "The space group and the ground state are the bulk crystal's, as are the sizes of the errors in the later notes, though their warnings about the method hold for the layer too."], "caution": "Some of these results are doubtful; see the notes after them.", "structure": {"free_layer": {"layer_group_in_its_standard_setting": "p112/a", "cell": {"a": 5.987, "b": 5.835, "gamma": 110.73}, "columns": ["element", "x", "y", "height_Å"], "atoms": [["Rb", 0.75, 0.0, -1.832], ["Rb", 0.25, 0.0, 1.832], ["N", 0.0285, 0.7259, -3.504], ["N", 0.4715, 0.2741, -3.504], ["N", 0.5285, 0.7259, 3.504], ["N", 0.9715, 0.2741, 3.504], ["H", 0.1897, 0.7982, -3.963], ["H", 0.3103, 0.2018, -3.963], ["H", 0.5549, 0.4377, -3.961], ["H", 0.9451, 0.5623, -3.961], ["H", 0.0682, 0.68, -2.567], ["H", 0.4318, 0.3201, -2.567], ["H", 0.5682, 0.68, 2.567], ["H", 0.9318, 0.3201, 2.567], ["H", 0.0549, 0.4377, 3.961], ["H", 0.4451, 0.5623, 3.961], ["H", 0.6897, 0.7982, 3.963], ["H", 0.8103, 0.2018, 3.963], ["Te", 0.25, 0.5, -0.339], ["Te", 0.75, 0.5, 0.339]], "relaxed_in": "r²SCAN+rVV10"}, "bulk_crystal": {"cell": {"a": 7.356, "b": 14.03, "c": 6.132, "beta": 120.15}, "sites": [["Rb", "4e", 0, 0.0777, 0.25], ["N", "8f", 0.1772, 0.2078, 0.6859], ["H", "8f", 0.1367, 0.2759, 0.703], ["H", "8f", 0.1775, 0.2891, 0.2951], ["H", "8f", 0.2013, 0.1726, 0.8436], ["Te", "4e", 0, 0.5259, 0.25]], "relaxed_in": "r²SCAN+rVV10", "starting_structure": "a calculated one from the Alexandria database"}}, "values": {"exfoliation_energy_meV_per_Å2": null, "exfoliation_energy_without_relaxing_the_layer_meV_per_Å2": 25.2, "layer_band_gap_eV": null, "layer_spacing_in_the_crystal_Å": 7.02, "shortest_contact_between_layers_Å": 2.44}, "ground_state": {"method": "r²SCAN+rVV10", "program": "dft", "energy_above_hull_meV_per_atom": 20, "magnetic_order": "none"}, "notes_on_the_results": {"notes": ["As the free layer relaxes it breaks or forms bonds (Rb–Rb goes from 3.76 to 4.73 Å), so it's no longer the crystal's layer. The state of the free layer is in doubt, since its cell was still changing at our limit on its steps. So the relaxed layer's figures are unreliable, and none is given as a value. Its structure is given as its runs left it.", "The layer changes its shape when it's freed, with atoms moving by up to 1.3 Å.", "In the search for a better stacking of the layers, at least one stacking formed or broke a bond as its atoms relaxed, and is counted as it was before that.", "The layer's bands touch or nearly do, so in this method any gap is under 0.05 eV.", "The remaining notes are on the crystal's structure and ground state.", "The ground state's bands, in r²SCAN+rVV10, touch or overlap only slightly, and that functional can close a real gap."]}, "run_times": {"this_property": ["r²SCAN+rVV10 single point, 9 runs (20 atoms): from 10 s (36 k-points, cell with vacuum) to 68 s (720 k-points) on 16 vCPUs (Intel Xeon), summing to 6.2 min.", "r²SCAN+rVV10 relaxation in a fixed cell, 13 runs (20 atoms): from 23 s (72 k-points, cell with vacuum, 5 steps) to 2.9 min (720 k-points, 18 steps) on 16 vCPUs (Intel Xeon), summing to 12 min.", "r²SCAN+rVV10 single point with band energies, 3 runs (20 atoms, 36 k-points, cell with vacuum): from 11 s (bands at 28 k-points) to 22 s (bands at 141 k-points) on 16 vCPUs (Intel Xeon), summing to 47 s.", "Together these used 4.9 vCPU-hours."]}}